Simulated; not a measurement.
{"formula": "MgTiRhGa", "space_group": "F-43m", "property": "elastic stiffness", "method": {"name": "r²SCAN, from the stresses under strains of about 1% with the atoms relaxed, at 0 K", "program": "dft", "known_error": "In our tests of r²SCAN on semiconductors and insulators without moments, the bulk modulus was typically 6% from the measured one (167 crystals), and the shear modulus 4%, mostly too high (57)."}, "notes": ["The constants are the independent ones, in Voigt's notation.", "The first three moduli are a polycrystal's, as Hill's means of Reuss's and Voigt's bounds, and they give the sound speeds and the Debye temperature. The hydrostatic bulk modulus is a single crystal's, in the limit of zero pressure. The minimum conductivity is Cahill's estimate of what vibrations alone would carry in the same solid fully disordered, at high temperature, and isn't the crystal's.", "An elastically stable crystal can still have unstable vibrations.", "The remaining notes are on the crystal's structure and ground state.", "In an intermetallic compound, boride, carbide or silicide of a transition metal, the gap in r²SCAN can be too wide as well as too narrow."], "caution": "Some of these results are doubtful; see the notes after them.", "structure": {"cell": {"a": 6.202}, "sites": [["Mg", "4a", 0, 0, 0], ["Ti", "4c", 0.25, 0.25, 0.25], ["Rh", "4b", 0.5, 0.5, 0.5], ["Ga", "4d", 0.75, 0.75, 0.75]], "relaxed_in": "r²SCAN", "starting_structure": "a calculated one from the Open Quantum Materials Database"}, "values": {"bulk_modulus_GPa": 142, "shear_modulus_GPa": 54.5, "young_modulus_GPa": 145, "poisson_ratio": 0.33, "elastically_stable": true, "elastic_constants_GPa": {"C11": 170, "C12": 129, "C44": 101}, "density_g_per_cm3": 6.82, "hydrostatic_bulk_modulus_GPa": 142, "bulk_modulus_bounds_GPa": [142, 142], "shear_modulus_bounds_GPa": [39.8, 69.2], "universal_anisotropy_index": 3.7, "bulk_over_shear_modulus": 2.61, "young_moduli_along_x_y_z_GPa": [59.6, 59.6, 59.6], "linear_compressibilities_along_x_y_z_per_TPa": [2.34, 2.34, 2.34], "longitudinal_sound_speed_km_per_s": 5.62, "transverse_sound_speed_km_per_s": 2.83, "mean_sound_speed_km_per_s": 3.17, "debye_temperature_K": 384, "minimum_lattice_thermal_conductivity_W_per_m_K": 1.0}, "ground_state": {"method": "r²SCAN", "program": "dft", "energy_above_hull_meV_per_atom": 65, "magnetic_order": "none"}, "notes_on_the_results": {"notes": ["The crystal is so anisotropic that its polycrystal's shear modulus, and what follows from that, is only a rough guide."]}, "run_times": {"this_property": ["r²SCAN relaxation in a fixed cell for the elastic constants, 2 runs (4 atoms, 1,024 k-points, 4 steps): 19 to 50 s each on 4 vCPUs (AMD EPYC)."]}}